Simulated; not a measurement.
{"formula": "TlHCO2", "space_group": "Pnna", "property": "band gap under pressure", "method": {"name": "r²SCAN, from cells of slightly less and more volume with the shape and atoms relaxed, at 0 K", "program": "dft", "known_error": "In our tests of r²SCAN on nine mostly stiff crystals without moments, the gap's dE/d ln V was on average 1.0 eV from the measured one and its dE/dP 7 meV per GPa, though a soft crystal's error per GPa can be many times that."}, "notes": ["The slopes leave out spin–orbit coupling, which can change them.", "The remaining notes are on the crystal's structure and ground state.", "The gap in r²SCAN is typically 20 to 30% too narrow, by our tests.", "With spin–orbit coupling a gap in r²SCAN is usually too narrow, so it needn't be nearer the real one than the gap without."], "structure": {"cell": {"a": 6.759, "b": 7.926, "c": 5.814}, "sites": [["Tl", "4c", 0.25, 0, 0.2364], ["H", "4d", 0.6659, 0.25, 0.25], ["C", "4d", 0.8296, 0.25, 0.25], ["O", "8e", 0.0842, 0.6702, 0.592]], "relaxed_in": "r²SCAN", "starting_structure": "a calculated one from the Materials Project"}, "values": {"gap_slope_with_pressure_meV_per_GPa": -155, "gap_slope_with_log_volume_eV": 1.9, "least_direct_gap_slope_with_log_volume_eV": 1.9, "hydrostatic_bulk_modulus_GPa": 12.3}, "ground_state": {"method": "r²SCAN", "program": "dft", "energy_above_hull_meV_per_atom": 106, "band_gap_eV": 3.71, "band_gap_with_spin_orbit_eV": 3.45, "magnetic_order": "none"}, "notes_on_the_results": {"notes": ["With 2% less and more volume (steps of 0.02 in ln V), and the shape and atoms relaxed, the pressure changes by +0.26 and −0.23 GPa, which is a bulk modulus of 12.3 GPa. Each 1% of volume changes a by 0.46%, b by 0.07% and c by 0.47%.", "The r²SCAN gap changes by −39 meV when squeezed and by +37 meV when stretched, so dE/d ln V is 1.90 eV and dE/dP is −155.4 meV per GPa.", "The gap stays direct, so the least direct gap has nearly the same slope.", "The remaining notes are on the crystal's structure and ground state.", "The crystal's relaxation began in space group Pna2_1 with 20 atoms in the primitive cell, and ended within 0.03 Å of the higher symmetry of space group Pnna."]}, "run_times": {"this_property": ["r²SCAN relaxation in a fixed cell, 6 runs (20 atoms, 120 k-points): from 10 s (1 step) to 23 s (5 steps) on 16 vCPUs (AMD EPYC), summing to 95 s.", "r²SCAN single point with band energies, 3 runs (20 atoms, 36 k-points, bands at 47 k-points): 8 to 10 s each on 16 vCPUs (AMD EPYC), summing to 28 s.", "Together these used 33 vCPU-minutes."]}}